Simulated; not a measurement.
{"formula": "PtGeSe", "space_group": "Pca2_1", "property": "effective masses", "method": {"name": "r²SCAN without spin–orbit coupling or phonons, as the bare bands' conductivity masses, averaged over each edge's carriers at 300 K", "program": "The DFT code and BoltzTraP2 26.3.1", "known_error": "In our tests against HSE06 with spin–orbit coupling, r²SCAN's mean masses were 8% off for the electrons of 12 semiconductors and 13% off for the holes of nine, which were mostly too light."}, "notes": ["A carrier's mass is the harmonic mean over directions.", "The distance to the next band is the least at one k-point, among the states within 0.1 eV of the edge.", "Coordinates of k are in the reciprocal axes of the conventional cell."], "values": {"electron_mass_mₑ": 0.19, "electron_masses_by_direction_mₑ": {"along c": 0.15, "along a": 0.19, "along b": 0.25}, "electron_density_of_states_mass_mₑ": 0.47, "effective_density_of_conduction_states_at_300_K_per_cm3": 8e+18, "conduction_bottom_at": "near k = (0.41, 0.49, 0.39)", "distance_to_the_next_conduction_band_eV": 0.27, "hole_mass_mₑ": 0.34, "hole_masses_by_direction_mₑ": {"along b": 0.25, "along a": 0.32, "along c": 0.6}, "hole_density_of_states_mass_mₑ": 1.0, "effective_density_of_valence_states_at_300_K_per_cm3": 2.5e+19, "valence_top_at": "near k = (0.38, 0.36, 0)", "distance_to_the_next_valence_band_eV": 0.14}, "structure": {"cell": {"a": 6.054, "b": 6.111, "c": 6.025}, "sites": [["Pt", "4a", -0.0095, 0.2605, 0], ["Ge", "4a", 0.1177, 0.6253, 0.1212], ["Se", "4a", 0.1166, 0.1368, 0.3886]], "relaxed_in": "r²SCAN", "starting_structure": "a measured one from the Crystallography Open Database"}, "ground_state": {"method": "r²SCAN", "program": "dft", "energy_above_hull_meV_per_atom": 0, "magnetic_order": "none"}, "notes_on_the_results": {"notes": ["The remaining notes are on the crystal's structure and ground state.", "At its size, the gap in r²SCAN is typically 20 to 40% too narrow, by our tests, and can be under half the real one."]}, "run_times": {"this_property": ["r²SCAN single point with band energies, 2 runs (12 atoms, 96 k-points): 11 s (bands at 2 k-points) and 23 s (bands at 54 k-points) on 4 vCPUs (AMD EPYC).", "r²SCAN single point with band energies, 5 runs (12 atoms, 96 k-points): from 21 s (bands at 246 k-points) to 33 s (bands at 320 k-points) on 16 vCPUs (AMD EPYC), summing to 2.2 min.", "BoltzTraP2, band interpolation and Boltzmann transport (12 atoms, 8 bands, 782 irreducible k-points): 27 s on 4 vCPUs (AMD EPYC).", "Together these used 39 vCPU-minutes."]}}